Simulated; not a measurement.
{"formula": "Sr3Mn2TiO9", "space_group": "P-3m1", "property": "lattice thermal conductivity", "of": {"temperature_K": 300}, "method": {"name": "the phonons' Boltzmann equation with three-phonon, four-phonon and isotope scattering but none by spins, and wave-like tunnelling between branches, on forces from r²SCAN+U", "program": "The DFT code, phono3py 4.13 and FourPhonon 1.3, with our own scripts for the force constants", "known_error": "In our test of r²SCAN near 300 K on 44 crystals that are bonded in three dimensions, it lay typically 13% above single crystals' measured values and 50% above polycrystals', and one in ten was off by a factor of 2. None of those was a metal or a magnet, or held hydrogen."}, "notes": ["The crystal is taken as perfectly ordered, and any mixing of its elements on one kind of site, as in a solid solution, would usually lower the conductivity, and greatly if their masses differ widely.", "The conductivity is a mean over directions, for the perfect lattice as it is at 0 K, whether or not that survives to this temperature.", "The force constants were fitted to the forces in 84 randomly displaced supercells, with Born charges found by perturbation theory with PBEsol+U, on the crystal as relaxed in that, with a U of 3.9 eV on Mn.", "The forces are those of the antiferromagnetic state that was calculated, at 0 K. Heat that the spins carry is left out, and so is their scattering of phonons. That scattering would lower the lattice's part, above all where the spins are disordered. In our test at 300 K, MnF₂, MnO and MnTe, and NiO and Fe₂O₃ with a U, came out at 0.7 to 1.4 times their measured conductivities, but Cr₂O₃ at 3.4 times.", "The strongest bonds set the cubic forces' share, which says little of a loosely held atom.", "The carriers' medians are weighted by the heat that each mode carries, and that of the free path needn't be the product of the other two. These medians follow whichever modes still carry the heat, so more scattering can raise them.", "Branches are counted from the lowest at each wavevector.", "The phonons' mesh has 567 wavevectors, and a listed mode's share of the heat is that of all its equivalent wavevectors together. The modes nearest Γ also stand for the longer waves that the mesh misses, so their shares, and those of the lowest frequencies, depend on the mesh.", "Tunnelling between branches is in the conductivity, and is left out of the shares of the heat and of the medians.", "An element's sites are numbered in the order in which the structure lists them.", "The heat capacity and the diffusivity too are the vibrations' alone.", "Wavevectors q are in the reciprocal axes of the conventional cell.", "The remaining notes are on the crystal's structure and ground state.", "In our tests on oxides, the gap in r²SCAN with a U missed measured ones by 0.5 eV on average, and was about as often too wide as too narrow.", "r²SCAN+U can choose the wrong magnetic order, or give one to a crystal that really has none."], "structure": {"cell": {"a": 5.42, "c": 6.64}, "sites": [["Sr", "1a", 0, 0, 0], ["Sr", "2d", "1/3", "2/3", 0.3279], ["Mn", "2d", "1/3", "2/3", 0.8353], ["Ti", "1b", 0, 0, 0.5], ["O", "3e", 0.5, 0, 0], ["O", "6i", 0.1694, 0.8306, 0.6698]], "relaxed_in": "r²SCAN+U (U = 1.7 eV on Mn and 1.4 eV on Ti)", "starting_structure": "a calculated one from the Alexandria database"}, "values": {"conductivity_W_per_m_K": 8.1, "conductivity_by_axis_W_per_m_K": {"a": 8.2, "b": 8.2, "c": 7.7}, "isotopically_pure_conductivity_W_per_m_K": 8.1, "conductivity_in_100_nm_grains_W_per_m_K": 6.3, "conductivity_by_axis_within_one_100_nm_grain_W_per_m_K": {"a": 6.5, "b": 6.5, "c": 6.1}, "frequency_below_which_heat_is_carried_in_100_nm_grains_cm-1": {"50%": 151, "90%": 370}, "percent_of_heat_by_the_lowest_three_branches_in_100_nm_grains": 41, "lattice_thermal_diffusivity_mm2_per_s": 2.8, "isochoric_heat_capacity_MJ_per_m3_K": 2.91, "heat_carriers": {"median_free_path_nm": 9.3, "median_speed_km_per_s": 3.9, "median_lifetime_ps": 3.5, "percent_of_heat_capacity_that_carries_half_the_heat": 2.1}, "frequency_below_which_heat_is_carried_cm-1": {"50%": 107, "90%": 356}, "percent_of_heat_by_frequency_cm-1": {"0 to 50": 11, "50 to 100": 35, "100 to 150": 15, "150 to 200": 12, "200 to 250": 9, "250 to 300": 4, "300 to 350": 4, "350 to 400": 7, "over 400": 4}, "percent_of_heat_by_branch": {"1": 16, "2": 16, "3": 22, "4": 1, "5": 1, "6": 1, "7 to 45": 43}, "modes_that_carry_the_most_heat": [{"branch": 3, "at": "q = (1/9, 0, 0)", "equivalent_wavevectors": 6, "frequency_cm-1": 61, "speed_km_per_s": 7.4, "lifetime_ps": 20, "percent_of_heat": 7.5}, {"branch": 3, "at": "q = (0, 1/9, 1/7)", "equivalent_wavevectors": 6, "frequency_cm-1": 79, "speed_km_per_s": 6.9, "lifetime_ps": 12, "percent_of_heat": 3.3}, {"branch": 3, "at": "q = (1/9, 0, 1/7)", "equivalent_wavevectors": 6, "frequency_cm-1": 81, "speed_km_per_s": 7.0, "lifetime_ps": 12, "percent_of_heat": 3.2}, {"branch": 2, "at": "q = (1/9, 0, 0)", "equivalent_wavevectors": 6, "frequency_cm-1": 37, "speed_km_per_s": 4.5, "lifetime_ps": 22, "percent_of_heat": 3.0}, {"branch": 1, "at": "q = (1/9, 0, 0)", "equivalent_wavevectors": 6, "frequency_cm-1": 36, "speed_km_per_s": 4.4, "lifetime_ps": 22, "percent_of_heat": 2.9}, {"branch": 3, "at": "q = (0, 0, 1/7)", "equivalent_wavevectors": 2, "frequency_cm-1": 55, "speed_km_per_s": 7.5, "lifetime_ps": 24, "percent_of_heat": 2.9}, {"branch": 2, "at": "q = (0, 1/9, 1/7)", "equivalent_wavevectors": 6, "frequency_cm-1": 50, "speed_km_per_s": 4.4, "lifetime_ps": 18, "percent_of_heat": 1.9}, {"branch": 2, "at": "q = (1/9, 0, 1/7)", "equivalent_wavevectors": 6, "frequency_cm-1": 49, "speed_km_per_s": 4.4, "lifetime_ps": 16, "percent_of_heat": 1.8}], "heat_capacity_weighted_anharmonic_linewidth_percent_of_frequency": 2.5, "cubic_forces_at_classical_thermal_displacements_percent_of_harmonic": 14, "four_phonon_percent_of_heat_carrying_phonons_scattering": 11, "tunnelling_percent_of_conductivity": 12}, "ground_state": {"method": "r²SCAN+U", "program": "dft", "energy_above_hull_meV_per_atom": 11, "magnetic_order": "antiferromagnetic"}, "notes_on_the_results": {"notes": ["The conductivity would be 14% higher without four-phonon scattering, and 2% lower in the relaxation-time approximation.", "Our own correction for the longest sound waves, which phono3py's mesh samples poorly, gives 11% of the conductivity.", "The grains' walls are taken to scatter every phonon. The conductivity in grains includes 0.98 W/(m K) of tunnelling, which was calculated again with the walls' scattering added to the modes' widths. The values by axis within one grain include tunnelling.", "Tunnelling isn't calculated again for the mean values without four-phonon scattering and with one isotope of each element, but is held at 0.98 W/(m K).", "By the fitted force constants, the lowest optical mode at Γ is 133 cm⁻¹, moving the atoms mostly along c, with 92% of its kinetic energy on Sr (58% on Sr1 and 34% on Sr2); and the lowest mode of the waves that double the cell, at A, is 72 cm⁻¹, moving the atoms mostly perpendicular to c, with 100% of its kinetic energy on O (55% on O2 and 45% on O1). A mode can be low because its atoms are heavy, so these shares needn't show which atom is held most loosely.", "A separate calculation of its harmonic spectrum, by frozen waves, found no imaginary mode at its own wavevectors."]}, "run_times": {"this_property": ["Drawing of randomly displaced supercells: 2 s on 4 vCPUs (AMD EPYC).", "r²SCAN+U single point, 88 runs (spin-polarised): from 12 s (60 atoms, 2×2×2 k-mesh) to 53 s (75 atoms, 18 k-points) on 16 vCPUs (AMD EPYC), summing to 36 min.", "PBEsol+U single point, 2 runs (15 atoms, spin-polarised): 12 s (72 k-points) and 20 s (288 k-points) on 4 vCPUs (AMD EPYC).", "PBEsol+U relaxation (15 atoms, 72 k-points, spin-polarised, 5 steps): 20 s on 4 vCPUs (AMD EPYC).", "PBEsol+U single point with band energies (15 atoms, 288 k-points, bands at 78 k-points, spin-polarised): 20 s on 16 vCPUs (AMD EPYC).", "PBEsol+U single point with band energies (15 atoms, 288 k-points, bands at 32 k-points, spin-polarised): 31 s on 4 vCPUs (AMD EPYC).", "PBEsol+U DFPT permittivity and Born charges with their ground state (15 atoms, 100 k-points, further k-points of its own for the field's response, spin-polarised): 53 s on 16 vCPUs (AMD EPYC).", "phono3py and FourPhonon, phonon Boltzmann transport with three-phonon scattering and randomly sampled four-phonon processes, after a fit of force constants to given forces (15 atoms, 567 three-phonon q-points): 6.9 min on 16 vCPUs (AMD EPYC).", "Together these used 12 vCPU-hours."]}}